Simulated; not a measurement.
{"formula": "ZrFe6Al6", "space_group": "Immm", "property": "magnetic ground state among collinear orders", "method": {"name": "r²SCAN", "program": "dft", "known_error": "On metals of V to Ni other than oxides and halides in our tests, it told rightly whether a magnet has a net moment or is an antiferromagnet in 82 of 96, made strong magnets' net moments 14% too large on average, and gave moments to 13 of 22 that have no magnetic order. Its competing phases and elements may have used any of our builds. Put on one zero, their energies agreed within 0.13 meV per atom in nine of ten, but about one magnetic run in fifty ended in another state."}, "notes": ["The moments are spins alone, and a site's is that within a sphere whose radius is about 0.4 of its atom's shortest bond.", "A label such as Fe1 counts that element's sites, in the structure's order.", "Moments that are too large can reverse the polarisation's sign, as they do in iron.", "In our tests r²SCAN made most magnetic metals' net moments too large, a few by over half. A weak moment can be several times too large, and even a large one may not be real."], "caution": "Some of these results are doubtful; see the notes after them.", "values": {"magnetic_order": "ferromagnetic", "kind_of_order_is_decided_in_this_method": true, "net_moment_μB_per_formula_unit": 12.01, "magnetisation_T": 0.78, "site_moments_μB": {"Zr": -0.18, "Fe1": 2.24, "Fe2": 2.2, "Al1": -0.05, "Al2": -0.07, "Al3": -0.07}, "spin_polarisation_at_fermi_level_percent": -10, "list_of_orders": [{"order": "parallel spins", "energy_meV_per_magnetic_atom": 0}, {"order": "spins opposed in none of the Fe1–Fe2 pairs at 2.46 Å and half of the Fe1–Fe1 pairs at 4.07 Å", "energy_meV_per_magnetic_atom": 8.0}, {"order": "spins opposed in none of the Fe1–Fe2 pairs at 2.46 Å and all of the Fe1–Fe1 pairs at 4.07 Å", "energy_meV_per_magnetic_atom": 20}, {"order": "spins opposed in all of the Fe1–Fe2 pairs at 2.46 Å and all of the Fe1–Fe1 pairs at 4.07 Å", "energy_meV_per_magnetic_atom": 300}]}, "structure": {"cell": {"a": 4.925, "b": 8.499, "c": 8.518}, "sites": [["Zr", "2a", 0, 0, 0], ["Fe", "4h", 0, 0.2604, 0.5], ["Fe", "8k", 0.25, 0.25, 0.25], ["Al", "4g", 0, 0.3351, 0], ["Al", "4i", 0, 0, 0.3442], ["Al", "4j", 0.5, 0, 0.1866]], "relaxed_in": "r²SCAN", "starting_structure": "a calculated one from the Materials Project"}, "ground_state": {"method": "r²SCAN", "program": "dft", "energy_above_hull_meV_per_atom": 0}, "notes_on_the_results": {"notes": ["By their coarse meshes of k-points, the list's energies can be several meV off.", "The polarisation is averaged over about 0.1 eV, and is negative since it favours the minority spin.", "This is the lowest state found from 18 collinear starts. The list's distances and energies, per Fe, are from rougher runs with fewer k-points, on the structure relaxed from parallel spins. With the two compared states relaxed and with the full k-points, the best other state lies 5.3 meV per Fe higher. The list leaves out further states, from +122 up."]}}